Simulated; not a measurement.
{"formula": "C24H40N2O12", "space_group": "P-1", "property": "effective masses", "method": {"name": "r²SCAN+rVV10 without spin–orbit coupling or phonons, as the bare bands' conductivity masses, averaged over each edge's carriers at 300 K", "program": "The DFT code and BoltzTraP2 26.3.1"}, "notes": ["A carrier's mass is the harmonic mean over directions.", "The distance to the next band is the least at one k-point, among the states within 0.1 eV of the edge.", "A density-of-states mass gives the effective density of states at 300 K, and can lie under the conductivity mass where a band isn't parabolic.", "Values are capped at 50 mₑ. A heavier mass is only rough, and the interpolation's noise can make it far too light.", "Coordinates of k are in the reciprocal axes of the conventional cell.", "The remaining notes are on the crystal's structure and ground state.", "In a crystal of molecules, the gap in r²SCAN+rVV10 was typically 35 to 45% narrower than by G₀W₀ in our tests."], "values": {"electron_mass_mₑ": 41, "electron_masses_by_direction_mₑ": {"at 6° from a": 21, "at 18° from b": 39, "normal to the ab plane": "over 50"}, "electron_density_of_states_mass_mₑ": 12, "effective_density_of_conduction_states_at_300_K_per_cm3": 1e+21, "conduction_bottom_at": "Γ", "distance_to_the_next_conduction_band_eV": 1.56, "hole_mass_mₑ": 6.0, "hole_masses_by_direction_mₑ": {"at 13° from b": 3.3, "at 18° from the normal to the bc plane": 5.1, "normal to the ab plane": "over 50"}, "hole_density_of_states_mass_mₑ": 8.5, "effective_density_of_valence_states_at_300_K_per_cm3": 6.2e+20, "valence_top_at": "near k = (0.37, 0.4, −0.25)", "distance_to_the_next_valence_band_eV": 0.35}, "structure": {"cell": {"a": 7.496, "b": 8.263, "c": 11.303, "alpha": 105.77, "beta": 97.81, "gamma": 101.9}, "sites": [["C", "2i", 0.0085, 0.1572, 0.4168], ["C", "2i", 0.0504, 0.999, 0.6975], ["C", "2i", 0.0605, 0.5755, 0.0326], ["C", "2i", 0.0736, 0.6642, 0.4002], ["C", "2i", 0.1062, 0.4444, 0.6316], ["C", "2i", 0.1206, 0.8096, 0.5066], ["C", "2i", 0.124, 0.7149, 0.9762], ["C", "2i", 0.1866, 0.2673, 0.4506], ["C", "2i", 0.2373, 0.4099, 0.559], ["C", "2i", 0.2585, 0.1284, 0.911], ["C", "2i", 0.3373, 0.2985, 0.8883], ["C", "2i", 0.4206, 0.9198, 0.4679], ["H", "2i", 0.0676, -0.0197, 0.2586], ["H", "2i", 0.1115, 0.1145, 0.6736], ["H", "2i", 0.1232, 0.5986, 0.1301], ["H", "2i", 0.1357, 0.8703, 0.8211], ["H", "2i", 0.1418, 0.5581, 0.7141], ["H", "2i", 0.1413, 0.1363, 0.9581], ["H", "2i", 0.1761, 0.6326, 0.345], ["H", "2i", 0.2256, 0.3726, 0.1831], ["H", "2i", 0.2342, 0.3356, 0.8302], ["H", "2i", 0.2856, 0.2402, 0.391], ["H", "2i", 0.309, 0.9521, 0.7575], ["H", "2i", 0.3646, 0.097, 0.9706], ["H", "2i", 0.377, 0.4945, 0.5857], ["H", "2i", 0.3612, 0.9217, 0.3743], ["H", "2i", 0.3846, 0.0235, 0.1553], ["H", "2i", 0.3786, 0.3988, 0.9803], ["H", "2i", 0.4135, 0.514, 0.205], ["H", "2i", 0.4191, 0.7482, 0.1228], ["H", "2i", 0.4399, 0.2231, 0.222], ["H", "2i", 0.4694, 0.8017, 0.4584], ["O", "2i", 0.0204, 0.7223, 0.881], ["O", "2i", 0.2821, 0.8176, 0.0277], ["O", "2i", 0.2876, 0.9288, 0.5462], ["O", "2i", 0.358, 0.4063, 0.2215], ["O", "2i", 0.4631, 0.1131, 0.2291], ["O", "2i", 0.4889, 0.2893, 0.826], ["N", "2i", 0.1943, 0.978, 0.7938]], "relaxed_in": "r²SCAN+rVV10", "starting_structure": "a measured one from the Crystallography Open Database"}, "ground_state": {"method": "r²SCAN+rVV10", "program": "dft", "energy_above_hull_meV_per_atom": 150, "magnetic_order": "none"}, "notes_on_the_results": {"notes": ["Electrons, whose edge lies at Γ: 21.4 mₑ at 6° from a, 38.8 at 18° from b and 16000 normal to the ab plane, with a harmonic mean of 41.3. Their density-of-states mass, with all bands and valleys, is 12.0 mₑ. At the edge's own wavevector, the next band lies 1.65 eV higher. Among the states within 0.1 eV of the edge, that vertical distance falls to about 1.56 eV.", "Holes, whose edge lies at a point near k = (0.37, 0.4, −0.25): 3.31 mₑ at 13° from b, 5.13 at 18° from the normal to the bc plane and 2800 normal to the ab plane, with a harmonic mean of 6.03. Their density-of-states mass, with all bands and valleys, is 8.47 mₑ. At the edge's own wavevector, the next band lies 0.50 eV lower. Among the states within 0.1 eV of the edge, that vertical distance falls to about 0.35 eV.", "The remaining notes are on the crystal's structure and ground state.", "Its volume ends 7% smaller than in the measured structure from which it began. The calculation leaves out thermal and zero-point expansion."], "on_the_method": {"known_error": "We have no test on crystals of molecules or on bands as narrow as its electrons' and holes', whose masses depend strongly on the functional, and whose real carriers often hop as small polarons."}}, "run_times": {"this_property": ["r²SCAN+rVV10 single point with band energies, 5 runs (78 atoms, 18 k-points): from 10 s (bands at 2 k-points) to 1.9 min (bands at 300 k-points) on 16 vCPUs (Intel Xeon), summing to 4.6 min.", "BoltzTraP2, band interpolation and Boltzmann transport (78 atoms, 3 bands, 311 irreducible k-points): 2 s on 4 vCPUs (AMD EPYC).", "Together these used 73 vCPU-minutes."]}}